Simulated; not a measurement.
{"material": "amorphous Ge₅₀Si₅₀ oxide", "family": "silicate glasses and oxynitrides", "design": {"base": "Si", "second": "Ge", "second_percent": 50, "third": null, "third_percent": 0, "fourth": null, "fourth_percent": 0, "nitrogen": 0}, "nominal_atomic_percent": {"Ge": 16.67, "O": 66.67, "Si": 16.67}, "method": "One cell of this glass, which learned potentials quenched from the melt and DFT then relaxed. One cell's values scatter about the glass's. Springs kept the hot anions from pairing. So fast a quench leaves more disorder than a real glass has, and the composition may really crystallise or unmix. VASP then calculated the cells in r²SCAN+rVV10 at one k-point, without spin. A cell counts as relaxed if no force is over 0.15 eV/Å. A learned potential proposes how the ions follow a strain or a field, and directions in which it slides are pinned. That can leave one cell's modulus a fifth too high. The moduli are Voigt's averages, an upper bound. Neighbours are counted within 1.32 times the cation's usual distance to its three nearest anions, and their means are over the cations. The mean bond length averages each kind of bond's median. The formation energy is from the elements' crystals and molecules, whose runs had their own cutoff and k-meshes, with no correction. The electrons' responses are plain r²SCAN's. The spectrum is of independent electrons on a finer mesh, with the empty bands raised by HSE06's shift. Tauc's line is fitted where α is 30,000 to 200,000 per cm, and no gap is given where it ends well below the cells' lowest transitions. The index is at 633 nm, from ε∞ in a finite field, with that spectrum's dispersion.", "check_against_measurements": {"summary": "Against measurements on dense films and bulk glasses of oxides and oxynitrides, this method's mean error, and its root-mean-square error in a change, were: density 1% low and 5% (45 cases); Young's modulus 18% low and 21% (29 cases); index 1% high and 3% (34 cases); dielectric constant κ 3% low and 37% (76 cases); Tauc gap 13% low and 23% (31 cases, and 1 with no value). Over amorphous materials of all sorts, they were 1% high and 2% for 50 bond lengths, and 1% high and 13% for 53 coordination numbers. No formation energy or thermal conductivity was compared.", "properties": {"density": {"bar": "met", "least_change_taken_as_resolved": "12%"}, "Young's modulus": {"bar": "missed, with an error in a change of 21% (23% among films), against a bar of 11% and 64% for predicting no change", "least_change_taken_as_resolved": "26%"}, "refractive index": {"bar": "missed, with an error in a change of 4.1% among films, against a bar of 3.5% and 19% for predicting no change", "least_change_taken_as_resolved": "7%"}, "dielectric constant κ": {"bar": "missed, with an error in a change of 37% (45% among films), against a bar of 15% and 90% for predicting no change", "least_change_taken_as_resolved": "45%"}, "Tauc gap": {"bar": "missed, with an error in a change of 23%, against a bar of 9% and 39% for predicting no change", "least_change_taken_as_resolved": "26%"}, "mean bond length": {"bar": "missed, with an error in a change of 2.7% among films, against a bar of 2% and 22% for predicting no change", "least_change_taken_as_resolved": "4%"}, "mean coordination number": {"bar": "missed, with an error in a change of 13% (15% among films), against a bar of 10% and 69% for predicting no change", "least_change_taken_as_resolved": "17%"}}}, "atoms_in_the_cell": {"Ge": 17, "O": 68, "Si": 17}, "density_g_per_cm3": 2.936, "youngs_modulus_gpa": 51.174, "mean_coordination": 4.0, "mean_bond_length_angstrom": 1.682, "formation_energy_ev_per_atom": -2.363, "static_dielectric_constant": 4.522, "refractive_index": 1.538, "tauc_gap_ev": 5.664, "bulk_modulus_gpa": 29.301, "shear_modulus_gpa": 21.165, "electronic_dielectric_constant": 2.334, "hse06_gap_between_levels_at_gamma_ev": 5.746, "failures": [], "structure_from_the_learned_potential": {"cubic_cell_side_angstrom": 11.734, "positions_angstrom": {"Ge": [[4.24, 0.3, 4.837], [7.793, 3.519, 11.27], [8.077, 5.858, 1.597], [0.974, 0.142, 0.591], [6.004, 6.788, 3.866], [8.196, 7.196, 6.297], [8.994, 8.362, 11.24], [9.548, 3.167, 8.783], [2.836, 2.52, 3.279], [8.657, 9.762, 8.243], [1.52, 0.537, 9.162], [2.45, 3.575, 9.775], [0.047, 7.644, 10.091], [10.832, 5.919, 7.483], [6.427, 9.859, 0.446], [6.942, 4.286, 7.211], [10.426, 4.741, 3.413]], "O": [[9.348, 3.606, 10.464], [10.757, 8.451, 11.271], [3.107, 5.03, 6.5], [7.964, 3.166, 8.075], [2.971, 9.466, 7.398], [1.14, 2.731, 3.027], [0.494, 0.232, 7.793], [1.872, 8.475, 0.608], [2.587, 6.164, 4.174], [10.004, 10.731, 7.673], [2.051, 2.169, 8.852], [5.734, 8.447, 11.447], [5.87, 10.002, 2.083], [0.71, 11.686, 10.607], [8.261, 1.65, 4.696], [1.764, 6.05, 1.692], [5.939, 11.302, 11.364], [3.666, 8.65, 9.838], [10.725, 6.781, 9.003], [9.201, 5.885, 2.938], [2.757, 6.986, 8.102], [10.692, 3.639, 2.077], [7.412, 7.304, 4.752], [8.527, 6.808, 0.185], [3.037, 11.437, 9.008], [8.661, 8.577, 9.529], [11.55, 1.333, 1.093], [0.676, 6.032, 6.77], [1.069, 8.745, 9.178], [4.834, 8.02, 3.55], [1.625, 4.736, 8.787], [1.096, 6.49, 10.901], [3.001, 0.86, 3.765], [3.215, 9.757, 2.452], [10.387, 1.28, 6.166], [10.035, 3.673, 4.79], [2.123, 3.028, 11.413], [3.708, 2.879, 1.818], [4.58, 1.852, 11.316], [1.166, 8.174, 3.106], [6.615, 4.481, 10.446], [9.874, 6.689, 6.23], [7.955, 4.185, 1.125], [5.101, 5.625, 4.802], [3.675, 6.745, 11.691], [7.498, 5.933, 7.277], [2.605, 0.705, 0.826], [6.532, 6.344, 2.256], [5.444, 4.408, 8.057], [10.127, 1.522, 8.746], [10.627, 1.43, 3.55], [7.237, 1.875, 11.431], [7.616, 11.021, 8.812], [3.444, 3.606, 4.454], [0.78, 10.523, 1.687], [0.058, 5.762, 3.747], [5.594, 1.372, 4.585], [10.54, 4.231, 7.832], [4.79, 10.441, 4.444], [5.302, 6.555, 9.673], [5.277, 10.749, 7.796], [6.865, 0.899, 6.802], [3.987, 4.288, 10.125], [3.468, 0.222, 6.4], [5.907, 1.167, 9.244], [6.676, 3.431, 5.732], [8.058, 8.832, 6.893], [8.171, 9.628, 0.411]], "Si": [[2.591, 8.485, 8.633], [3.267, 2.141, 0.453], [11.459, 2.241, 2.414], [10.644, 0.502, 7.575], [2.118, 6.894, 0.361], [2.058, 5.664, 7.53], [5.344, 4.939, 9.58], [4.684, 9.555, 3.097], [6.416, 0.112, 8.135], [1.359, 6.54, 3.199], [3.682, 10.906, 7.619], [1.744, 9.257, 2.017], [9.834, 2.021, 4.829], [3.555, 5.131, 4.952], [6.859, 1.831, 5.476], [5.928, 1.098, 10.864], [4.6, 7.616, 10.664]]}}, "structure_relaxed_by_dft": {"cubic_cell_side_angstrom": 11.656, "positions_angstrom": {"Ge": [[4.188, 0.298, 4.811], [7.757, 3.492, 11.18], [7.985, 5.798, 1.601], [0.949, 0.15, 0.566], [5.92, 6.736, 3.842], [8.124, 7.169, 6.24], [8.93, 8.307, 11.194], [9.508, 3.142, 8.714], [2.81, 2.5, 3.263], [8.618, 9.711, 8.203], [1.562, 0.503, 9.083], [2.417, 3.564, 9.731], [0.049, 7.582, 10.033], [10.742, 5.902, 7.398], [6.399, 9.828, 0.477], [6.913, 4.226, 7.155], [10.328, 4.726, 3.408]], "O": [[9.321, 3.624, 10.388], [10.693, 8.387, 11.229], [3.083, 4.961, 6.518], [7.906, 3.084, 8.034], [2.975, 9.34, 7.315], [1.137, 2.777, 2.944], [0.558, 0.248, 7.685], [1.842, 8.414, 0.599], [2.562, 6.11, 4.2], [10.004, 10.632, 7.648], [2.191, 2.106, 8.832], [5.737, 8.398, 11.406], [5.846, 9.972, 2.116], [0.695, 11.597, 10.505], [8.204, 1.602, 4.595], [1.777, 6.0, 1.71], [5.868, 11.235, 11.282], [3.664, 8.623, 9.79], [10.632, 6.74, 8.937], [9.079, 5.86, 2.97], [2.725, 6.883, 8.159], [10.581, 3.652, 2.043], [7.315, 7.315, 4.711], [8.459, 6.741, 0.193], [3.048, 11.265, 8.969], [8.565, 8.529, 9.491], [11.455, 1.364, 1.031], [0.676, 6.034, 6.712], [1.06, 8.704, 9.126], [4.739, 7.95, 3.493], [1.504, 4.638, 8.719], [1.101, 6.413, 10.827], [2.907, 0.839, 3.773], [3.187, 9.744, 2.406], [10.291, 1.256, 6.126], [9.949, 3.644, 4.772], [2.097, 3.056, 11.382], [3.736, 2.849, 1.831], [4.551, 1.893, 11.21], [1.171, 8.135, 3.108], [6.566, 4.456, 10.376], [9.813, 6.695, 6.133], [7.879, 4.121, 1.135], [5.068, 5.579, 4.831], [3.682, 6.705, 11.629], [7.502, 5.866, 7.23], [2.585, 0.71, 0.813], [6.424, 6.259, 2.237], [5.407, 4.37, 7.986], [10.141, 1.514, 8.707], [10.598, 1.427, 3.513], [7.22, 1.837, 11.292], [7.628, 11.027, 8.744], [3.414, 3.551, 4.47], [0.737, 10.467, 1.675], [0.034, 5.748, 3.739], [5.529, 1.368, 4.474], [10.434, 4.207, 7.695], [4.725, 10.347, 4.459], [5.317, 6.553, 9.589], [5.296, 10.594, 7.74], [6.777, 0.869, 6.689], [3.917, 4.36, 10.039], [3.487, 0.23, 6.407], [5.814, 1.154, 9.133], [6.657, 3.404, 5.653], [7.983, 8.796, 6.859], [8.143, 9.588, 0.458]], "Si": [[2.582, 8.416, 8.596], [3.254, 2.148, 0.457], [11.374, 2.265, 2.357], [10.618, 0.488, 7.523], [2.121, 6.832, 0.367], [2.013, 5.603, 7.515], [5.31, 4.936, 9.498], [4.632, 9.5, 3.084], [6.38, 0.105, 8.048], [1.355, 6.503, 3.208], [3.701, 10.771, 7.568], [1.717, 9.212, 2.0], [9.768, 1.991, 4.779], [3.526, 5.074, 4.973], [6.803, 1.805, 5.368], [5.876, 1.101, 10.753], [4.603, 7.584, 10.604]]}}, "run_times": ["melt and quench on the learned potential PET-MAD-S 1.6 (with VASP's single points, to correct its pressure), 6 runs (102 atoms): 4,140 to 12,343 s each on 4 vCPUs (AMD EPYC, Intel Xeon).", "r²SCAN+rVV10 relaxation in VASP, 6 runs (102 atoms): 660 to 1,253 s each on 16 vCPUs (AMD EPYC, Intel Xeon).", "r²SCAN response to a field in VASP, 4 runs (102 atoms): 1,371 to 3,513 s each on 16 vCPUs (AMD EPYC, Intel Xeon).", "r²SCAN+rVV10 force constants in VASP, 4 runs (102 atoms): 1,159 to 1,929 s each on 16 vCPUs (AMD EPYC).", "r²SCAN+rVV10 elastic constants in VASP, 6 runs (102 atoms): 1,982 to 3,328 s each on 16 vCPUs (AMD EPYC, Intel Xeon).", "HSE06 levels in VASP, 4 runs (102 atoms): 207 to 339 s each on 16 vCPUs (AMD EPYC).", "r²SCAN optical spectrum in VASP, 4 runs (102 atoms): 770 to 1,156 s each on 16 vCPUs (AMD EPYC, Intel Xeon).", "r²SCAN response to a field in VASP (again, by damped steps, as the Born charges had missed their sum rule), 2 runs (102 atoms): 1,600 to 3,759 s each on 16 vCPUs (AMD EPYC, Intel Xeon)."]}